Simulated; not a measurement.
{"formula": "YVO3", "space_group": "Imma", "property": "dielectric response", "method": {"name": "r²SCAN+U (U = 1 eV on V) finite displacements for the vibrations and the Born charges, by forces and Berry phases, and HSE06 perturbation theory for the electronic permittivity, at 0 K, in its magnetic order and averaged over that order's domains", "program": "dft", "known_error": "In our tests of this method on magnetic insulators in which HSE06 gave a value, most of them with a U, the electronic permittivity was typically 5% from the measured one (12 crystals, whose mean errors reached 10%), and the static one typically 7% (15, many measured at room temperature, whose mean errors reached 21%)."}, "notes": ["Perturbation theory here doesn't take r²SCAN with spin, so the electronic permittivity is HSE06's, on the same structure.", "The indices and the reflectance, at normal incidence, hold well below the gap and above the vibrations, and the polarisability is by Clausius and Mossotti's relation. A single permittivity is a mean over directions, and the single index and the reflectance follow from the mean electronic permittivity. The principal indices are listed lowest first, and the birefringence is their spread.", "Tensors have x along a and y in the plane of a and b, and a Born tensor is that of the atom at its site's listed position, with a row for each direction of the field. An element's sites are numbered in the structure's order.", "The listed frequencies are harmonic, at Γ and transverse, with each degenerate set given once, and a negative one is imaginary. Stability away from Γ wasn't calculated.", "The remaining notes are on the crystal's structure and ground state.", "In our tests on oxides, the gap in r²SCAN with a U missed measured ones by 0.5 eV on average, and was about as often too wide as too narrow.", "r²SCAN+U can choose the wrong magnetic order, or give one to a crystal that really has none.", "With a U, an order of the d orbitals can distort a crystal far more than it really does."], "caution": "Some of these results are doubtful; see the notes after them.", "structure": {"cell": {"a": 5.343, "b": 7.89, "c": 5.389}, "sites": [["Y", "4e", 0, 0.25, 0.4794], ["V", "4a", 0, 0, 0], ["O", "4e", 0, 0.25, 0.8857], ["O", "8g", 0.25, 0.0664, 0.25]], "relaxed_in": "r²SCAN+U (U = 1 eV on V)", "starting_structure": "a calculated one from the Open Quantum Materials Database"}, "values": {"static_permittivity": null, "electronic_permittivity": 4.77, "ionic_permittivity": null, "refractive_index": 2.18, "principal_refractive_indices": [2.104, 2.201, 2.247], "birefringence": 0.143, "reflectance_below_the_gap": 0.138, "electronic_polarisability_Å3_per_formula_unit": 7.55, "static_permittivity_tensor": null, "electronic_permittivity_tensor": [[4.85, 0, 0], [0, 4.43, 0], [0, 0, 5.05]], "born_charges_e": [{"site": "Y", "mean": 3.9, "tensor": [[3.94, 0, 0], [0, 3.46, 0], [0, 0, 4.29]]}, {"site": "V", "mean": 3.62, "tensor": [[3.33, 0, 0], [0, 3.39, 0.44], [0, 0.75, 4.14]]}, {"site": "O1", "mean": -2.45, "tensor": [[-1.76, 0, 0], [0, -3.01, 0], [0, 0, -2.58]]}, {"site": "O2", "mean": -2.53, "tensor": [[-2.76, 0, -0.87], [0, -1.92, 0], [-0.5, 0, -2.92]]}], "infrared_active_frequencies_cm-1": [-54, 221, 240, 258, 328, 361, 362, 394, 402, 478, 481, 563, 643], "permittivity_that_each_adds": null, "other_optical_frequencies_cm-1": [-568, 107, 162, 187, 218, 262, 337, 379, 386, 410, 482, 483, 564, 706], "highest_polar_longitudinal_frequency_cm-1": 778}, "ground_state": {"method": "r²SCAN+U", "program": "dft", "energy_above_hull_meV_per_atom": 60, "magnetic_order": "antiferromagnetic"}, "notes_on_the_results": {"notes": ["The static permittivity is too unsure to count as a result. A vibration at Γ is imaginary, at 568i cm⁻¹, so in r²SCAN+U the crystal would distort, unless zero-point motion or heat holds it. The ions' response holds only at a minimum. Moving the atoms along the vibration at 568i cm⁻¹ would lower the space group to C2/m. From the electrons and the real vibrations alone, the static permittivity would be 10.7 along a, 14.5 along b and 16.1 along c, with a mean of 13.8. That leaves out a polar vibration that came out imaginary or at zero, so a real crystal's value may be far higher for a field along that vibration's dipole.", "The lowest optical vibration's kinetic energy is 99% O, and the highest one's 100% O.", "By site, the lowest vibration's kinetic energy is 72% O1 and 27% O2.", "Where the gap without exact exchange is narrow or closed, as it is here, HSE06's electronic permittivity can be far off.", "The structure's symmetry forbids piezoelectricity.", "For comparison, the crystal was relaxed again and calculated wholly in PBEsol, with a U of 2.4 eV on V. Its volume there is 1.4% smaller. Its gap on the k-mesh is then 1.18 eV. That gives a mean electronic permittivity of 6.35 and no firm static one, with the lowest vibration at 243i cm⁻¹. That relaxation, and any run in PBEsol with phonons or Berry phases, count in this record's times, but not in its values.", "The remaining notes are on the crystal's structure and ground state.", "The crystal's relaxation began in space group R-3c with 10 atoms in the primitive cell, and didn't keep that symmetry.", "The crystal lies 60 meV per atom above another structure of this formula, a measured one (COD 1531189) in space group Pnma."]}, "run_times": {"this_property": ["r²SCAN+U finite-difference Γ-point phonons with their ground state (20 atoms, 96 k-points, spin-polarised): 28 min on 16 vCPUs (Intel Xeon).", "r²SCAN+U single point with Berry-phase polarisation, 16 runs (20 atoms, 245 k-points, spin-polarised): 24 s to 3.3 min each on 16 vCPUs (Intel Xeon), summing to 39 min.", "HSE06 single point (20 atoms, 36 k-points, spin-polarised): 22 min on 16 vCPUs (Intel Xeon).", "HSE06 DFPT permittivity and Born charges with their ground state (20 atoms, 36 k-points, further k-points of its own for the field's response, spin-polarised): 11 min on 32 vCPUs (Intel Xeon).", "PBEsol+U single point, 4 runs (20 atoms, spin-polarised): from 15 s (24 k-points, light settings) to 22 s (36 k-points) on 4 vCPUs (Intel Xeon), summing to 75 s.", "PBEsol+U search for the lowest filling of the orbitals, 2 runs (20 atoms, 12 k-points, spin-polarised, light settings): 6 to 54 s each on 4 vCPUs (Intel Xeon).", "PBEsol+U relaxation, 2 runs (20 atoms, spin-polarised): 8 s (36 k-points, 7 steps) and 16 s (200 k-points, 2 steps) on 16 vCPUs (Intel Xeon).", "PBEsol+U single point with band energies, 2 runs (20 atoms, 200 k-points, spin-polarised): 26 s (bands at 38 k-points) and 30 s (bands at 96 k-points) on 16 vCPUs (Intel Xeon).", "PBEsol+U DFPT Γ-point phonons, permittivity and Born charges with their ground state (20 atoms, 96 k-points, 384-point k-mesh for the field's response in a reduced basis, spin-polarised): 31 min on 16 vCPUs (Intel Xeon).", "Together these used 38 vCPU-hours."]}}